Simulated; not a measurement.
{"formula": "MgVRh", "space_group": "I4/mmm", "property": "relaxed structure and formation energy", "method": {"name": "r²SCAN", "program": "dft", "known_error": "On alloys and other crystals with few anions or none in our tests, it missed measured formation enthalpies by 0.05 eV per atom and volumes by 1.5% on average. Its competing phases and elements may have used any of our builds. Put on one zero, their energies agreed within 0.13 meV per atom in nine of ten, but about one magnetic run in fifty ended in another state."}, "notes": ["A learned potential took the relaxation's first steps, and DFT finished it. No distortion of lower symmetry was looked for, except any that an order of spins or orbitals brings, so the crystal may be unstable against one.", "The hull is built from a list of measured and predicted phases of these elements, in the same method. Most of those were relaxed by a learned potential and then loosely by DFT, which in a few left the potential's cell as it was.", "In our tests the cohesive energies of 22 transition metals missed by 0.4 eV per atom on average, and a compound carries its elements' errors in proportion.", "The states at the Fermi level are averaged over about 0.1 eV.", "The formation energy is relative to hcp Mg, bcc V and fcc Rh."], "values": {"formation_energy_eV_per_atom": -0.377, "energy_above_hull_meV_per_atom": 55, "cohesive_energy_eV_per_atom": 4.32, "band_gap_eV": 0.0, "states_at_fermi_level_per_eV_per_atom": 0.41, "unenhanced_sommerfeld_coefficient_mJ_per_K2_per_mol_of_atoms": 0.98, "density_g_per_cm3": 5.99, "volume_Å3_per_atom": 16.46, "magnetic_order": "none", "dimensions_of_bonding": 3, "is_polar": false, "nearest_neighbours_Å": {"V–Rh": 2.53, "Mg–Rh": 2.76}, "neighbours": {"Mg": "4 Rh at 2.76 Å, 5 Mg (4 at 2.95 and 1 at 3.31 Å) and 1 V at 3.23 Å", "V": "5 Rh (4 at 2.53 and 1 at 3.02 Å) and 8 V (4 at 2.63 and 4 at 2.95 Å)", "Rh": "5 V (4 at 2.53 and 1 at 3.02 Å), 4 Mg at 2.76 Å and 4 Rh at 2.95 Å"}, "lowest_mixture_of_other_formulas": [{"formula": "Mg2Rh", "space_group": "I4/mmm", "share_of_atoms": 0.4, "formation_energy_eV_per_atom": -0.429, "structure_is_from": "the Materials Project"}, {"formula": "MgV2Rh2", "space_group": "I4/mmm", "share_of_atoms": 0.333, "formation_energy_eV_per_atom": -0.49, "structure_is_from": "our own calculations"}, {"formula": "V3Rh", "space_group": "Pm-3n", "share_of_atoms": 0.267, "formation_energy_eV_per_atom": -0.365, "structure_is_from": "the Materials Project"}], "energy_above_that_mixture_meV_per_atom": 55}, "structure": {"cell": {"a": 2.948, "c": 22.737}, "sites": [["Mg", "4e", 0, 0, 0.0727], ["V", "4e", 0, 0, 0.2149], ["Rh", "4e", 0, 0, 0.3479]], "relaxed_in": "r²SCAN", "before_relaxation": {"source": "a calculated one from the Alexandria database", "space_group": "I4/mmm", "cell": {"a": 2.972, "c": 22.69}, "sites": [["Mg", "4e", 0, 0, 0.0713], ["V", "4e", 0, 0, 0.215], ["Rh", "4e", 0, 0, 0.3489]]}}, "notes_on_the_results": {"notes": ["Another structure of this formula, one built by analogy with a form of LiVRh, in space group P4/nmm, lies 54 meV per atom below the crystal. That structure has a formation energy of −0.430 eV per atom and 15.4 Å³ per atom, and is listed with 6 atoms in its primitive cell. On its own mesh of k-points, that structure's gap is zero in r²SCAN.", "No lower state came from starting with parallel or opposed spins."]}, "run_times": {"relaxation_and_ground_state": ["The learned potential PET-OMat, first guess at the structure, which DFT may not use (6 atoms): 7 s on 4 vCPUs (AMD EPYC).", "r²SCAN single point, 10 runs: from 8 s (6 atoms, 392 k-points, light settings) to 55 s (12 atoms, 200 k-points, spin-polarised, light settings) on 4 vCPUs (Intel Xeon), summing to 3.0 min.", "r²SCAN single point (12 atoms, 196 k-points, spin-polarised, light settings): 20 s on 16 vCPUs (Intel Xeon).", "r²SCAN relaxation, 2 runs (6 atoms, 400 k-points): 12 s (2 steps) and 27 s (6 steps) on 4 vCPUs (Intel Xeon).", "r²SCAN relaxation (6 atoms, 1,152 k-points, 6 steps): 11 s on 16 vCPUs (Intel Xeon).", "r²SCAN single point with band energies (6 atoms, 484 k-points, bands at 198 k-points): 28 s on 4 vCPUs (Intel Xeon).", "Together these used 25 vCPU-minutes."]}}